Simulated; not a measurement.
{"formula": "VW3Se8", "space_group": "P-6m2", "property": "lattice thermal conductivity", "of": {"temperature_K": 300}, "method": {"name": "the phonons' Boltzmann equation with three-phonon, four-phonon and isotope scattering but none by electrons or spins, and wave-like tunnelling between branches, on forces from r²SCAN+rVV10", "program": "The DFT code, phono3py 4.13 and FourPhonon 1.3, with our own scripts for the force constants", "known_error": "In our test of r²SCAN+rVV10 near 300 K on 14 crystals of layers or chains, and none of molecules, it was typically a factor of 1.4 from the measured value, and mostly too high. None of those was a metal or a magnet, or held hydrogen."}, "notes": ["The conductivity is a mean over directions, for the perfect lattice as it is at 0 K, whether or not that survives to this temperature.", "The force constants were fitted to the forces in 90 randomly displaced supercells, without the long-range forces of Born charges, which need a gap.", "Across weak bonds the value is the least sure: in three layered crystals, other random supercells moved it by 11 to 24%, and the ratio of the best direction to the worst by up to 37%.", "The forces are those of the ferromagnetic state that was calculated, at 0 K. Heat that the spins carry is left out, and so is their scattering of phonons. That scattering would lower the lattice's part, above all where the spins are disordered.", "The strongest bonds set the cubic forces' share, which says little of a loosely held atom.", "The carriers' medians are weighted by the heat that each mode carries, and that of the free path needn't be the product of the other two. These medians follow whichever modes still carry the heat, so more scattering can raise them.", "The carriers' speed along a direction is only its part that way, and the figures that name no direction are of the mean.", "Branches are counted from the lowest at each wavevector.", "The phonons' mesh has 675 wavevectors, and a listed mode's share of the heat is that of all its equivalent wavevectors together. The modes nearest Γ also stand for the longer waves that the mesh misses, so their shares, and those of the lowest frequencies, depend on the mesh.", "The grains' walls are taken to scatter every phonon. The values by axis within one grain include tunnelling.", "The crystal is taken as perfectly ordered, and any mixing of its elements on one kind of site, as in a solid solution, would usually lower the conductivity, and greatly if their masses differ widely.", "An element's sites are numbered in the order in which the structure lists them.", "The heat capacity and the diffusivity too are the vibrations' alone.", "The supercells' electrons are smeared by 0.2 eV, which weakens any anomaly that comes from the Fermi surface.", "Wavevectors q are in the reciprocal axes of the conventional cell.", "The values leave out spin–orbit coupling.", "The remaining notes are on the crystal's structure and ground state.", "r²SCAN+rVV10 can give a metal moments that are too large, or that the real one lacks, and can choose the wrong order."], "caution": "Some of these results are doubtful; see the notes after them.", "values": {"conductivity_W_per_m_K": 33, "conductivity_by_axis_W_per_m_K": {"a": 49, "b": 49, "c": 0.89}, "isotopically_pure_conductivity_W_per_m_K": 36, "conductivity_in_100_nm_grains_W_per_m_K": 14, "conductivity_by_axis_within_one_100_nm_grain_W_per_m_K": {"a": 21, "b": 21, "c": 0.32}, "frequency_below_which_heat_is_carried_in_100_nm_grains_cm-1": {"50%": 82, "90%": 128}, "percent_of_heat_by_the_lowest_three_branches_in_100_nm_grains": 26, "lattice_thermal_diffusivity_mm2_per_s": 18, "isochoric_heat_capacity_MJ_per_m3_K": 1.85, "heat_carriers": {"median_free_path_nm": 130, "median_speed_km_per_s": 2.6, "median_lifetime_ps": 43, "percent_of_heat_capacity_that_carries_half_the_heat": 3.8}, "heat_carriers_along_the_best_direction": {"median_speed_km_per_s": 2.2, "median_lifetime_ps": 42, "percent_of_heat_capacity_that_carries_half_the_heat": 2.6}, "heat_carriers_along_the_worst_direction": {"median_speed_km_per_s": 1.2, "median_lifetime_ps": 150, "percent_of_heat_capacity_that_carries_half_the_heat": 0.04}, "frequency_below_which_heat_is_carried_cm-1": {"50%": 69, "90%": 109}, "percent_of_heat_by_frequency_cm-1": {"0 to 40": 23, "40 to 60": 14, "60 to 80": 26, "80 to 100": 21, "100 to 120": 10, "120 to 140": 3, "over 140": 4}, "percent_of_heat_by_branch": {"1": 10, "2": 8, "3": 8, "4": 6, "5": 8, "6": 7, "7 to 36": 53}, "modes_that_carry_the_most_heat": [{"branch": 9, "at": "q = (1/15, 0, 1/3)", "equivalent_wavevectors": 12, "frequency_cm-1": 37, "speed_km_per_s": 4.2, "lifetime_ps": 97, "percent_of_heat": 3.0}, {"branch": 8, "at": "q = (1/15, 0, 0)", "equivalent_wavevectors": 6, "frequency_cm-1": 36, "speed_km_per_s": 4.5, "lifetime_ps": 120, "percent_of_heat": 2.5}, {"branch": 10, "at": "q = (1/15, 0, 1/3)", "equivalent_wavevectors": 12, "frequency_cm-1": 38, "speed_km_per_s": 4.2, "lifetime_ps": 83, "percent_of_heat": 1.8}, {"branch": 11, "at": "q = (2/15, 1/15, 1/3)", "equivalent_wavevectors": 24, "frequency_cm-1": 87, "speed_km_per_s": 3.3, "lifetime_ps": 50, "percent_of_heat": 1.5}, {"branch": 9, "at": "q = (2/15, 0, 1/3)", "equivalent_wavevectors": 12, "frequency_cm-1": 69, "speed_km_per_s": 3.9, "lifetime_ps": 70, "percent_of_heat": 1.4}, {"branch": 9, "at": "q = (2/15, 1/15, 1/3)", "equivalent_wavevectors": 24, "frequency_cm-1": 86, "speed_km_per_s": 3.2, "lifetime_ps": 50, "percent_of_heat": 1.4}, {"branch": 9, "at": "q = (1/15, 1/15, 1/3)", "equivalent_wavevectors": 12, "frequency_cm-1": 61, "speed_km_per_s": 4.0, "lifetime_ps": 56, "percent_of_heat": 1.4}, {"branch": 10, "at": "q = (2/15, 1/15, 1/3)", "equivalent_wavevectors": 24, "frequency_cm-1": 87, "speed_km_per_s": 3.2, "lifetime_ps": 48, "percent_of_heat": 1.3}], "heat_capacity_weighted_anharmonic_linewidth_percent_of_frequency": 0.37, "cubic_forces_at_classical_thermal_displacements_percent_of_harmonic": 13, "four_phonon_percent_of_heat_carrying_phonons_scattering": 2, "tunnelling_percent_of_conductivity": 0}, "structure": {"cell": {"a": 3.31, "c": 26.272}, "sites": [["V", "1a", 0, 0, 0], ["W", "1d", "1/3", "2/3", 0.5], ["W", "2h", "1/3", "2/3", 0.2466], ["Se", "2g", 0, 0, 0.4368], ["Se", "2h", "1/3", "2/3", 0.0604], ["Se", "2i", "2/3", "1/3", 0.1833], ["Se", "2i", "2/3", "1/3", 0.3098]], "relaxed_in": "r²SCAN+rVV10", "starting_structure": "a calculated one, made by putting other elements into a structure from the Materials Project or the Crystallography Open Database and relaxing it with the learned potential PET-OMat"}, "ground_state": {"method": "r²SCAN+rVV10", "program": "dft", "energy_above_hull_meV_per_atom": 6, "magnetic_order": "ferromagnetic", "kind_of_order_is_decided_in_this_method": false}, "notes_on_the_results": {"notes": ["In r²SCAN+rVV10 the crystal has no gap, or one of under 0.1 eV. Heat that electrons carry, which is most of a good metal's, is left out, and so is their scattering of phonons. In our test, InAs, InSb and black phosphorus, whose calculated gaps are under 0.1 eV, came within 13% of their measured conductivities. Cu, TiC and θ-TaN came within 15% of the lattice's part in published calculations that have that scattering, but W was 4 times as high. Al was about 2 to 3.5 times as high as published even without it. TiN, HfN, TaC and NbC, which were checked for their high values, were 4 to 9 times as high as published lattice parts.", "The conductivity would be 3% higher without four-phonon scattering, and 20% lower in the relaxation-time approximation.", "Our own correction for the longest sound waves, which phono3py's mesh samples poorly, gives 5% of the conductivity.", "By the fitted force constants, the lowest optical mode at Γ is 12 cm⁻¹, moving the atoms mostly perpendicular to c, with 50% of its kinetic energy on Se (33% on Se1 and 10% on Se2) and 47% on W (38% on W1); and the lowest mode of the waves that double the cell, at A, is 6 cm⁻¹, moving the atoms mostly perpendicular to c, with 54% of its kinetic energy on Se (21% on Se2 and 17% on Se3) and 39% on W (39% on W2). Under 40 cm⁻¹ the fit can be off by tens of cm⁻¹, and can hide a weak instability. A mode can be low because its atoms are heavy, so these shares needn't show which atom is held most loosely.", "In its harmonic spectrum, by frozen waves, a mode at Γ or on the zone's boundary is too soft, beside the calculation's noise, to be sure of its frequency or that it's real.", "The remaining notes are on the crystal's structure and ground state.", "The magnetic order is undecided, since the lowest states are too close to rank with confidence.", "The V ions lie on a symmetry axis and, by a rough count from the net moment, may have their d level partly filled, and no run started from a Jahn–Teller distortion that alternates from ion to ion. So r²SCAN+rVV10 could have missed a gap that needs such a distortion, or an order of the orbitals or charges.", "The ground state's bands, in r²SCAN+rVV10, touch or overlap only slightly, and that functional can close a real gap."]}, "run_times": {"this_property": ["Drawing of randomly displaced supercells: 2 s on 4 vCPUs (AMD EPYC).", "r²SCAN+rVV10 single point, 94 runs (spin-polarised): from 37 s (36 atoms, 25 k-points) to 3.6 min (60 atoms, 48 k-points) on 16 vCPUs (AMD EPYC), summing to 1.9 h.", "phono3py and FourPhonon, phonon Boltzmann transport with three-phonon scattering and randomly sampled four-phonon processes, after a fit of force constants to given forces (12 atoms, 675 three-phonon q-points): 3.2 min on 16 vCPUs (Intel Xeon).", "Together these used 31 vCPU-hours."]}}